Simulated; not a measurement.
{"formula": "BaSr2O3", "space_group": "P-3m1", "property": "point defect", "of": {"defect": "Sr vacancy"}, "method": {"name": "HSE06 supercell at one k-point, with the atoms held where r²SCAN left them after a search in PBEsol, and corrected for its size", "program": "VASP 6.6.1, with our DFT code for the band gap and the permittivities, and pydefect 0.10.1 for the correction", "known_error": "This sort of defect wasn't checked systematically, but donors' levels deeper than 0.1 eV were 0.3 eV from measured ones on average, and anion vacancies' 0.5 eV; it binds localised holes less deeply than our study in r²SCAN, by up to 2 eV in the widest gaps."}, "notes": ["Charges from +4 to −2 were calculated, in a supercell of 54 atoms whose images lie 11.2 Å apart. There, at one mean-value k-point, away from Γ, VASP relaxed 24 defect structures with PBEsol, and then, with r²SCAN, the best at each charge that the defect held. A relaxation stops, often at its first step in the second functional, once it is predicted to gain under 4 meV more in the first or 8 meV in the second, and that gain is counted. One that runs out of steps may have up to 50 meV left. The size correction (after Kumagai and Oba) uses a static permittivity of 23 to 25 by axis.", "The remaining notes are on the crystal's structure and ground state.", "The gap in r²SCAN is typically 20 to 30% too narrow, by our tests."], "caution": "Some of these results are doubtful; see the notes after them.", "structure": {"cell": {"a": 3.731, "c": 9.195}, "sites": [["Ba", "1a", 0, 0, 0], ["Sr", "2d", "1/3", "2/3", 0.3404], ["O", "1b", 0, 0, 0.5], ["O", "2d", "1/3", "2/3", 0.8189]], "relaxed_in": "r²SCAN", "starting_structure": "a calculated one from the Open Quantum Materials Database"}, "values": {"stable_charges": null, "transition_levels": null}, "ground_state": {"method": "r²SCAN", "program": "our DFT code", "energy_above_hull_meV_per_atom": 20, "magnetic_order": "none"}, "notes_on_the_results": {"notes": ["VASP then ran HSE06 on four of the defect's structures and on the perfect cell, with the atoms held. Those are the states that were stable in r²SCAN or might become so, and the hybrid hasn't tested any other charge. The valence-band top is the perfect cell's highest level, moved by r²SCAN's step from its k-point to the true top, and the gap of 4.2 eV is HSE06's by our DFT code.", "Its levels in HSE06 aren't settled, since not every run finished soundly.", "Counting from the valence-band top, the study from r²SCAN's energies, in the same gap, has (0/−1) unsettled at 0.17 eV; (−1/−2) at 1.27 eV. That study's energy at a charge of −1 isn't plain r²SCAN's, whose self-interaction tends to spread a carrier. The trapped hole's energy is taken from its orbital, as calculated in the same structure without that carrier.", "These further numbers aren't settled. By HSE06's own states, at 0, −1 and −2, (0/−1) lies 0.74 eV above the valence-band top, and (−1/−2) lies 0.82 eV above the valence-band top."]}, "run_times": {"this_property": ["Our DFT code, r²SCAN single point (6 atoms, 72 k-points): 3 s on 4 vCPUs (Intel Xeon 6975P-C).", "Our DFT code, HSE06 single point with band energies (6 atoms, 50 k-points, bands at 1 k-point): 14 s on 16 vCPUs (AMD EPYC).", "Our DFT code, r²SCAN single point with band energies (6 atoms, 243 k-points, bands at 4 k-points): 5 s on 4 vCPUs (Intel Xeon 6975P-C).", "Our DFT code, r²SCAN DFPT Γ-point phonons, permittivity and Born charges with their ground state (6 atoms, 72 k-points, further k-points of its own for the field's response): 23 s on 4 vCPUs (Intel Xeon Platinum 8488C).", "pydefect, finite-size charge corrections, 34 runs: 2 to 4 s each on 4 vCPUs (AMD EPYC), summing to 82 s.", "Its runs, timed or not, include those on the perfect crystal, and the semilocal search for the defect's structures."]}}